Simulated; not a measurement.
{"formula": "Y3Sn7", "space_group": "Cmmm", "property": "relaxed structure and formation energy", "method": {"name": "r²SCAN", "program": "dft", "known_error": "On alloys and other crystals with few anions or none in our tests, it missed measured formation enthalpies by 0.05 eV per atom and volumes by 1.5% on average. Its competing phases and elements may have used any of our builds. Put on one zero, their energies agreed within 0.13 meV per atom in nine of ten, but about one magnetic run in fifty ended in another state."}, "notes": ["A learned potential took the relaxation's first steps, and DFT finished it. No distortion of lower symmetry was looked for, except any that an order of spins or orbitals brings, so the crystal may be unstable against one.", "The values with spin–orbit coupling rest on a further run, with no atom moved. All the others leave it out.", "The hull is built from a list of measured and predicted phases of these elements, in the same method. Most of those were relaxed by a learned potential and then loosely by DFT, which in a few left the potential's cell as it was.", "In our tests the cohesive energies of 22 transition metals missed by 0.4 eV per atom on average, and a compound carries its elements' errors in proportion.", "The states at the Fermi level are averaged over about 0.1 eV.", "A label such as Y1 counts that element's sites, in the structure's order.", "The formation energy is relative to hcp Y (ferromagnetic in r²SCAN, unlike the real metal; the moments lower that metal by about 40 meV per Y atom) and grey Sn.", "r²SCAN puts grey tin, the reference for Sn, about 0.1 eV per atom too far below white tin, the metal (against the real difference in Mehl et al., arXiv:2010.07168). So a metal's formation energy can be about 0.1 eV too high for each Sn atom, as our fit to measured intermetallics also finds, with a wide scatter. That changes its energy above the hull only where elemental Sn is a competing phase."], "structure": {"cell": {"a": 4.43, "b": 26.383, "c": 4.475}, "sites": [["Y", "2a", 0, 0, 0], ["Y", "4i", 0, 0.1864, 0], ["Sn", "2c", 0.5, 0, 0.5], ["Sn", "4i", 0, 0.4041, 0], ["Sn", "4j", 0, 0.0962, 0.5], ["Sn", "4j", 0, 0.2876, 0.5]], "relaxed_in": "r²SCAN", "before_relaxation": {"source": "a guess, made by putting other elements into a known structure and scaling its cell", "space_group": "Cmmm", "cell": {"a": 4.469, "b": 25.49, "c": 4.556}, "sites": [["Y", "2a", 0, 0, 0], ["Y", "4i", 0, 0.1833, 0], ["Sn", "2c", 0.5, 0, 0.5], ["Sn", "4i", 0, 0.4047, 0], ["Sn", "4j", 0, 0.0969, 0.5], ["Sn", "4j", 0, 0.2869, 0.5]]}}, "values": {"formation_energy_eV_per_atom": -0.539, "energy_above_hull_meV_per_atom": 37, "cohesive_energy_eV_per_atom": 4.06, "band_gap_eV": 0.0, "states_at_fermi_level_per_eV_per_atom": 0.33, "unenhanced_sommerfeld_coefficient_mJ_per_K2_per_mol_of_atoms": 0.78, "density_g_per_cm3": 6.97, "volume_Å3_per_atom": 26.15, "magnetic_order": "none", "formation_energy_with_spin_orbit_eV_per_atom": -0.54, "band_gap_with_spin_orbit_eV": 0.0, "states_at_fermi_level_with_spin_orbit_per_eV_per_atom": 0.33, "dimensions_of_bonding": 3, "is_polar": false, "nearest_neighbours_Å": {"Sn–Sn": 2.97, "Y–Sn": 3.15}, "neighbours": {"Y1": "12 Sn (4 at 3.15, 4 at 3.36 and 4 at 3.38 Å) [cuboctahedron]", "Y2": "10 Sn at 3.22 to 3.48 Å", "Sn1": "4 Y at 3.15 Å and 8 Sn (4 at 3.37 and 4 at 3.38 Å) [cuboctahedron]", "Sn2": "6 Sn (4 at 3.15 and 2 at 3.38 Å) and 4 Y (2 at 3.26 and 2 at 3.36 Å)", "Sn3": "6 Sn (4 at 3.15 and 2 at 3.37 Å) and 4 Y (2 at 3.27 and 2 at 3.38 Å)", "Sn4": "2 Sn at 2.97 Å and 6 Y (4 at 3.22 and 2 at 3.48 Å)"}, "lowest_mixture_of_other_formulas": [{"formula": "Y2Sn5", "space_group": "Pmmn", "share_of_atoms": 0.7, "formation_energy_eV_per_atom": -0.549, "structure_is_by_analogy": true}, {"formula": "YSn2", "space_group": "Cmcm", "share_of_atoms": 0.3, "formation_energy_eV_per_atom": -0.639, "structure_is_from": "the Materials Project"}], "energy_above_that_mixture_meV_per_atom": 37}, "notes_on_the_results": {"notes": ["Another structure of this formula, one built by analogy with a form of Tb₃Sn₇, in space group Cmmm too but with its atoms arranged differently, lies 18 meV per atom below the crystal. That structure has a formation energy of −0.557 eV per atom and 26.0 Å³ per atom, and is listed with 10 atoms in its primitive cell. On its own mesh of k-points, that structure's gap is zero in r²SCAN.", "No lower state came from starting with parallel or opposed spins."]}, "run_times": {"relaxation_and_ground_state": ["The learned potential PET-MAD, first guess at the structure, which DFT may not use (10 atoms): 10 s on 4 vCPUs (AMD EPYC).", "r²SCAN single point, 9 runs (10 atoms): from 8 s (120 k-points, light settings) to 27 s (120 k-points, spin-polarised, light settings) on 4 vCPUs, summing to 2.5 min.", "r²SCAN single point, 4 runs: from 11 s (20 atoms, 60 k-points, spin-polarised, light settings) to 17 s (20 atoms, 100 k-points, spin-polarised, light settings) on 16 vCPUs (AMD EPYC), summing to 54 s.", "r²SCAN relaxation, 2 runs (10 atoms): 11 s (160 k-points, 4 steps) and 14 s (432 k-points, 5 steps) on 16 vCPUs (AMD EPYC).", "r²SCAN single point with band energies (10 atoms, 243 k-points, bands at 182 k-points): 9 s on 16 vCPUs (AMD EPYC).", "r²SCAN single point with density of states (10 atoms, 100 k-points, 800-point k-mesh for the density of states): 11 s on 16 vCPUs (Intel Xeon).", "r²SCAN+SOC single point with density of states (10 atoms, 100 k-points, 800-point k-mesh for the density of states): 33 s on 16 vCPUs (AMD EPYC).", "Together these used 46 vCPU-minutes."]}}